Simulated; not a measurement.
{"formula": "Ta8Ir", "space_group": "I4/mmm", "property": "Mössbauer parameters", "of": {"nucleus": "193Ir"}, "method": {"name": "r²SCAN", "program": "dft", "known_error": "These runs use's own PAW data, which differ from the ground state's."}, "notes": ["Spin–orbit coupling is left out, which can move the gradients at and beside Ta and Ir. In our tests it moved some heavy elements' by next to nothing, and Bi's in Bi₂Se₃ by over half."], "values": {"sites": {"Ir": {"isomer_shift_mm_per_s": 1.19, "quadrupole_splitting_mm_per_s": 4.42, "Vzz_1e21_V_per_m2": 28.7, "asymmetry": 0, "Vzz_axis": "along c"}}}, "structure": {"cell": {"a": 9.728, "c": 3.323}, "sites": [["Ta", "8h", 0.3354, 0.3354, 0], ["Ta", "8i", 0.3326, 0, 0], ["Ir", "2a", 0, 0, 0]], "relaxed_in": "r²SCAN", "starting_structure": "a calculated one from the Alexandria database"}, "ground_state": {"method": "r²SCAN", "program": "dft", "energy_above_hull_meV_per_atom": 30, "magnetic_order": "none"}, "notes_on_the_results": {"notes": ["The parameters are for atoms at rest. Velocities are for the γ ray of 73 keV. The splitting has the sign of eQVzz, for the ground level's tabulated quadrupole moment Q of +751 mb (Stone, IAEA, INDC(NDS)-0833, 2021).", "By Löwdin's projections in the DFT code, Ir's d orbitals hold 7.88 electrons, and dxy + dx²−y² − (dxz + dyz)/2 − dz² is −0.04, with z along the axis of Vzz. These counts move charge from anions to cations, so they compare only between sites with like neighbours, and to about 0.03 electron. A positive imbalance makes Vzz more positive, but uneven p orbitals, which aren't counted, often outweigh it.", "The isomer shift is against Ir metal, from the density at the nucleus by a straight line that is fitted to the measured shifts of 7 sites. So few sites make the known error itself unsure, and five of them are complex ions, which we calculated in salts of our own choice."]}, "run_times": {"this_property": ["r²SCAN single point with electric field gradients (9 atoms, 2,592 k-points): 3.0 min on 4 vCPUs (Intel Xeon).", "r²SCAN single point with electric field gradients on a coarser k-mesh as a check (9 atoms, 1,280 k-points): 87 s on 4 vCPUs (Intel Xeon).", "r²SCAN single point (9 atoms, 648 k-points): 23 s on 4 vCPUs (AMD EPYC).", "Together these used 19 vCPU-minutes."]}}